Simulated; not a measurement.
{"formula": "Cs3Pm2BiSe6", "space_group": "C2/m", "property": "relaxed structure and formation energy", "method": {"name": "r²SCAN+rVV10", "program": "Our DFT code, and our DFT code for spin–orbit coupling"}, "notes": ["A learned potential took the relaxation's first steps, and DFT finished it. No distortion of lower symmetry was looked for, except any that an order of spins or orbitals brings, so the crystal may be unstable against one.", "The values with spin–orbit coupling rest on a further run, with no atom moved. All the others leave it out. In our tests on four compounds of Pb, formation energies lay 0.12 eV per atom below measured enthalpies on average without the coupling, and 0.03 below with it.", "The hull is built from a list of measured and predicted phases of these elements, in the same method. Most of those were relaxed by a learned potential and then loosely by DFT, which in a few left the potential's cell as it was.", "The density takes Pm's mass number as 145.", "A label such as Cs1 counts that element's sites, in the structure's order.", "The formation energy is relative to bcc Cs, double hcp Pm, rhombohedral Bi and trigonal Se.", "Our list of phases has no other structure of this formula, so none was compared.", "Pm is calculated as trivalent, with its 4f electrons held in the core, so their moment and levels are left out. Its PAW file is pslibrary's, regenerated with an added f projector that was set by agreement with VASP.", "Promethium has no stable isotope, so this crystal is radioactive.", "Without spin–orbit coupling, the gap in r²SCAN+rVV10 of a compound of Pb, Bi or Po can be far wider than the real one, as it is in PbTe and Bi₂Te₃.", "With spin–orbit coupling a gap in r²SCAN+rVV10 is usually too narrow, so it needn't be nearer the real one than the gap without."], "structure": {"cell": {"a": 7.483, "b": 12.963, "c": 8.687, "beta": 106.68}, "sites": [["Cs", "2a", 0, 0, 0], ["Cs", "4g", 0, 0.3342, 0], ["Pm", "4h", 0, 0.1668, 0.5], ["Bi", "2d", 0, 0.5, 0.5], ["Se", "4i", 0.2292, 0, 0.6918], ["Se", "8j", 0.2312, 0.3328, 0.6921]], "relaxed_in": "r²SCAN+rVV10", "before_relaxation": {"source": "a calculated one from the Alexandria database", "space_group": "C2/m", "cell": {"a": 7.591, "b": 13.15, "c": 8.759, "beta": 106.78}, "sites": [["Cs", "2a", 0, 0, 0], ["Cs", "4g", 0, 0.334, 0], ["Pm", "4h", 0, 0.1667, 0.5], ["Bi", "2d", 0, 0.5, 0.5], ["Se", "4i", 0.2282, 0, 0.6901], ["Se", "8j", 0.231, 0.3324, 0.6901]]}}, "values": {"formation_energy_eV_per_atom": -1.665, "energy_above_hull_meV_per_atom": 0, "band_gap_eV": 2.49, "gap_is_direct": false, "least_direct_gap_eV": 2.79, "density_g_per_cm3": 5.64, "volume_Å3_per_atom": 33.63, "magnetic_order_without_4f_moments": "none", "formation_energy_with_spin_orbit_eV_per_atom": -1.639, "band_gap_with_spin_orbit_eV": 2.24, "least_direct_gap_with_spin_orbit_eV": 2.28, "dimensions_of_bonding": 3, "is_polar": false, "nearest_neighbours_Å": {"Pm–Se": 2.96, "Bi–Se": 2.97, "Cs–Se": 3.57}, "neighbours": {"Cs1": "6 Se (2 at 3.57 and 4 at 3.58 Å)", "Cs2": "6 Se (2 at 3.57 and 4 at 3.58 Å)", "Pm": "6 Se at 2.96 Å [PmSe₆ octahedron, angles 86 to 94°]", "Bi": "6 Se at 2.97 Å [BiSe₆ octahedron, angles 86 to 94°]", "Se1": "2 Pm at 2.96 Å, 1 Bi at 2.97 Å and 3 Cs at 3.57 Å", "Se2": "2 Pm at 2.96 Å, 1 Bi at 2.97 Å and 3 Cs at 3.58 Å"}, "lowest_mixture_of_other_formulas": [{"formula": "CsPmSe2", "space_group": "R-3m", "share_of_atoms": 0.667, "formation_energy_eV_per_atom": -2.035, "structure_is_from": "Alexandria"}, {"formula": "CsBiSe2", "space_group": "R-3m", "share_of_atoms": 0.333, "formation_energy_eV_per_atom": -0.924, "structure_is_by_analogy": true}], "energy_above_that_mixture_meV_per_atom": 0}, "notes_on_the_results": {"notes": ["Through its 6 Se, Pm shares edges with 3 Pm and 3 Bi. Through its 6 Se, Bi shares edges with 6 Pm. That count leaves out Cs.", "Formation energies here have false steps from one lanthanide to the next. The energy above the hull mostly cancels these steps. These calculations overstate the lanthanides' contraction. In our r²SCAN tests against measured cells, insulators' volumes were typically 2% too large with Pr or Nd and 1 to 2% too small with Dy to Tm, against 0.5% too large with Y, La or Lu.", "No moments survive from a start with parallel spins.", "The band gap is indirect, from a point near k = (0.17, 0.31, −0.28) to the zone-boundary point k = (0, 1, 0). The least direct gap lies at a point near k = (0.39, 0.39, −0.47). Here k is in the reciprocal axes of the conventional cell.", "The earlier builds can't add it with PAW files that hold 4f electrons in the core. The two runs' gaps are 2.25 eV with the coupling and 2.50 eV without it, and the gap that is given adds that change to the ground state's own."], "on_the_method": {"known_error": "On compounds with a large volume per atom in our tests, it missed measured formation enthalpies by 0.06 eV per atom and volumes by 1.7% on average. Its competing phases and elements may have used any of our builds. Put on one zero, their energies agreed within 0.13 meV per atom in nine of ten, but about one magnetic run in fifty ended in another state."}}, "run_times": {"relaxation_and_ground_state": ["The learned potential PET-OMat, first guess at the structure, which DFT may not use (12 atoms): 6 s on 4 vCPUs (AMD EPYC).", "Our DFT code, r²SCAN+rVV10 single point (12 atoms, 3×3×3 k-mesh, spin-polarised): 39 s on 4 vCPUs (Intel Xeon).", "Our DFT code, r²SCAN+rVV10 single point (12 atoms, 100 k-points): 12 s on 16 vCPUs (Intel Xeon).", "Our DFT code, r²SCAN+rVV10 relaxation (12 atoms, 3×3×3 k-mesh, 4 steps): 12 s on 16 vCPUs (Intel Xeon).", "Our DFT code, r²SCAN+rVV10 single point with band energies, 2 runs (12 atoms, 3×3×3 k-mesh): 15 s (bands at 78 k-points) and 18 s (bands at 57 k-points) on 16 vCPUs (Intel Xeon).", "Our DFT code, r²SCAN+rVV10 single point with band energies (12 atoms, 3×3×3 k-mesh, bands at 17 k-points): 36 s on 4 vCPUs (Intel Xeon).", "Our DFT code, r²SCAN+rVV10 single point with band energies (12 atoms, 18 k-points, bands at 13 k-points): 17 s on 4 vCPUs (Intel Xeon).", "Our DFT code, r²SCAN+rVV10+SOC single point with band energies (12 atoms, 18 k-points, bands at 13 k-points, with a search for the band edges over many further k-points): 2.4 min on 4 vCPUs (Intel Xeon).", "Together these used 31 vCPU-minutes."]}}